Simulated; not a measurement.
{"material": "amorphous Al₀.₅Si₀.₅N₁.₁₇ on Si", "family": "amorphous insulators on silicon, germanium and other cubic channels", "design": {"channel": "Si", "host": "Al", "guest": "Si", "share": 0.5, "nitrogen": 1}, "what": "one cell of amorphous Al₀.₅Si₀.₅N₁.₁₇", "formula": "Al30N70Si30", "method": "Quenched from the melt with the learned potential PET-MAD, which also gave the vibrations, and relaxed with its cell in r²SCAN (our DFT code). The gap with vibrations is from one snapshot, so its difference from the gap at rest is noisy. A gap is at Γ. It passes over one filled level for every 20 anions, and up to as many empty ones that are spread over fewer than ten atoms. The optical permittivity is from r²SCAN in VASP.", "check_against_measurements": {"summary": "This method failed its check, against internal photoemission from one group on 12 channels and photoemission from seven groups on silicon. Between channels, a change in the insulator's conduction edge over the channel's valence edge was 0.68 eV off (root mean square), where 0.5 was allowed and predicting no change gives 0.70. A change of insulator was 0.69 eV off for electrons, against 0.64, and 0.87 for holes, against 0.92. Without silica, both were about twice as far off as predicting no change. Against internal photoemission, the conduction edges of insulators other than silica lay 0.5 eV too low on silicon, on average, and 0.5 eV too high on germanium. Barriers for holes were 0.7 eV too high on average, and Al₂O₃'s and HfO₂'s on silicon 0.9 to 2.3 eV too high. Nine of the alloy channels weren't compared, SiGe among them. The channel's gap, which the barrier for electrons subtracts, is unchecked, as are the density, the permittivity and the bonds.", "properties": {}}, "caveats": ["By our own rule, a cell is partly crystallised if its cations' strongest Bragg peak is over half a perfect crystal's. Glassy ones have 0.15 to 0.4 of it, and some lie between.", "The hybrid's gaps of these glasses can miss those of real films by about 2 eV either way. Silica's is 9.9 eV against a measured 8.9 (Afanas'ev and Stesmans, 2000)."], "quench_ps": 13.8, "partly_crystallised": false, "density_g_cm3": 2.888, "optical_permittivity_zz": 4.072, "gap_ev": {"r2scan": 2.783, "hse06": 3.616, "dielectric_dependent_pbe0": 4.323, "dielectric_dependent_pbe0_with_vibrations": 4.163}, "cations": {"Al": {"anions_around": 4.033, "median_bond_angstrom": 1.904}, "Si": {"anions_around": 3.9, "median_bond_angstrom": 1.734}}, "largest_force_left_ev_angstrom": 0.015, "structure_from_learned_potential": {"lattice_angstrom": [[11.526, 0.0, 0.0], [0.0, 11.526, 0.0], [0.0, 0.0, 11.526]], "sites_fractional": [["N", 0.4827, 0.8723, 0.0714], ["N", 0.7543, 0.3171, 0.2963], ["Al", 0.2267, 0.8017, 0.609], ["N", 0.9858, 0.1411, 0.9851], ["N", 0.1134, 0.7126, 0.8902], ["Al", 0.65, 0.2448, 0.1937], ["N", 0.406, 0.1453, 0.7794], ["Si", 0.0173, 0.3957, 0.5016], ["N", 0.7608, 0.3287, 0.5641], ["Al", 0.6444, 0.7666, 0.6591], ["N", 0.6295, 0.1232, 0.6898], ["Al", 0.139, 0.4133, 0.7829], ["N", 0.5072, 0.3481, 0.6566], ["Al", 0.9778, 0.62, 0.184], ["N", 0.739, 0.2066, 0.0569], ["Al", 0.1025, 0.018, 0.0063], ["N", 0.013, 0.1148, 0.7336], ["Si", 0.6846, 0.884, 0.4772], ["Al", 0.0897, 0.0191, 0.5487], ["N", 0.1929, 0.2256, 0.3076], ["Al", 0.7832, 0.6236, 0.9971], ["Al", 0.7219, 0.0624, 0.9771], ["Al", 0.1321, 0.7311, 0.0524], ["Al", 0.352, 0.8121, 0.0076], ["N", 0.2435, 0.505, 0.882], ["N", 0.382, 0.8633, 0.5928], ["Al", 0.4827, 0.3595, 0.4805], ["N", 0.1869, 0.0388, 0.8759], ["N", 0.9255, 0.4999, 0.2681], ["Si", 0.43, 0.3537, 0.1363], ["Al", 0.1966, 0.5678, 0.4308], ["N", 0.1342, 0.1686, 0.5263], ["N", 0.5333, 0.5097, 0.4332], ["N", 0.1417, 0.8738, 0.3258], ["N", 0.7841, 0.903, 0.3531], ["N", 0.1253, 0.7082, 0.5087], ["Si", 0.5365, 0.6577, 0.885], ["N", 0.0039, 0.3351, 0.6369], ["Si", 0.1974, 0.6287, 0.801], ["Al", 0.5675, 0.7329, 0.1144], ["Si", 0.5546, 0.1456, 0.8126], ["Si", 0.8346, 0.6323, 0.7372], ["N", 0.3873, 0.2206, 0.154], ["Si", 0.8863, 0.0073, 0.3911], ["Si", 0.3223, 0.0418, 0.8347], ["Si", 0.2424, 0.1997, 0.1688], ["Al", 0.5065, 0.924, 0.2229], ["N", 0.4105, 0.8597, 0.3381], ["N", 0.7143, 0.6277, 0.6492], ["N", 0.5807, 0.7605, 0.4901], ["N", 0.622, 0.0707, 0.2464], ["N", 0.9796, 0.9323, 0.4771], ["N", 0.349, 0.2819, 0.5079], ["Si", 0.3745, 0.5299, 0.9417], ["Al", 0.3522, 0.2594, 0.6666], ["Si", 0.9142, 0.1452, 0.8464], ["N", 0.2722, 0.7574, 0.1301], ["N", 0.5733, 0.9804, 0.4578], ["N", 0.1788, 0.0615, 0.1432], ["N", 0.8704, 0.4933, 0.7628], ["Si", 0.794, 0.2657, 0.4345], ["N", 0.9492, 0.7139, 0.3392], ["Si", 0.7192, 0.9539, 0.2181], ["N", 0.6372, 0.6777, 0.9847], ["Si", 0.9854, 0.7625, 0.8268], ["Al", 0.6566, 0.5969, 0.5024], ["Si", 0.731, 0.3134, 0.9509], ["N", 0.11, 0.5848, 0.1118], ["Si", 0.3992, 0.81, 0.7346], ["Si", 0.0916, 0.9647, 0.2177], ["N", 0.9605, 0.2735, 0.1655], ["Al", 0.6067, 0.5018, 0.2791], ["N", 0.0352, 0.3939, 0.9324], ["N", 0.2935, 0.7101, 0.7243], ["N", 0.9516, 0.7159, 0.6842], ["N", 0.5834, 0.2343, 0.4434], ["N", 0.4042, 0.6736, 0.9536], ["N", 0.7844, 0.1128, 0.4329], ["N", 0.499, 0.5128, 0.8531], ["N", 0.8454, 0.2838, 0.8407], ["Si", 0.8908, 0.3623, 0.2625], ["N", 0.7416, 0.6076, 0.3631], ["Al", 0.7394, 0.0164, 0.7081], ["Al", 0.6303, 0.2457, 0.5979], ["Al", 0.7865, 0.7449, 0.2709], ["Si", 0.4673, 0.8768, 0.4745], ["N", 0.8067, 0.0488, 0.8452], ["N", 0.3769, 0.9054, 0.8558], ["N", 0.3523, 0.4727, 0.0814], ["N", 0.9544, 0.5342, 0.5109], ["N", 0.5401, 0.7717, 0.782], ["Al", 0.347, 0.6106, 0.1762], ["Si", 0.042, 0.2768, 0.0329], ["N", 0.2097, 0.2836, 0.7312], ["Al", 0.8848, 0.1323, 0.1202], ["N", 0.5649, 0.3804, 0.179], ["N", 0.9894, 0.9054, 0.8659], ["Al", 0.0383, 0.2029, 0.3032], ["N", 0.1469, 0.9274, 0.6619], ["N", 0.8557, 0.7099, 0.1186], ["N", 0.5795, 0.0482, 0.9183], ["Al", 0.5282, 0.9068, 0.9212], ["Si", 0.627, 0.1044, 0.3988], ["N", 0.9451, 0.3031, 0.4002], ["Al", 0.4647, 0.6536, 0.3719], ["N", 0.3032, 0.636, 0.3389], ["N", 0.5092, 0.6263, 0.2199], ["Si", 0.542, 0.3928, 0.7879], ["N", 0.1228, 0.55, 0.6985], ["Si", 0.8895, 0.5823, 0.385], ["Si", 0.2206, 0.2717, 0.4438], ["Si", 0.0348, 0.6239, 0.607], ["Al", 0.1714, 0.4581, 0.0334], ["Si", 0.0958, 0.223, 0.6615], ["Si", 0.8975, 0.4255, 0.8883], ["N", 0.156, 0.4162, 0.4537], ["Al", 0.9005, 0.8536, 0.0366], ["N", 0.804, 0.98, 0.0961], ["N", 0.7334, 0.8903, 0.6158], ["Al", 0.8554, 0.3584, 0.6831], ["Al", 0.2733, 0.7953, 0.2868], ["N", 0.8543, 0.7012, 0.8753], ["N", 0.0503, 0.8812, 0.0944], ["N", 0.6475, 0.8264, 0.2151], ["Si", 0.0829, 0.9838, 0.781], ["N", 0.5996, 0.29, 0.8727], ["N", 0.7863, 0.4511, 0.9856], ["N", 0.1786, 0.2974, 0.072], ["N", 0.9693, 0.0553, 0.27], ["Si", 0.0412, 0.8068, 0.4137]]}, "structure_after_r2scan": {"lattice_angstrom": [[12.091, -0.042, -0.043], [-0.042, 11.197, -0.143], [-0.043, -0.143, 11.181]], "sites_fractional": [["N", 0.486, 0.8747, 0.0765], ["N", 0.7555, 0.3217, 0.2871], ["Al", 0.2334, 0.8094, 0.606], ["N", 0.9832, 0.1359, 0.9782], ["N", 0.113, 0.7142, 0.8966], ["Al", 0.6564, 0.236, 0.1846], ["N", 0.4134, 0.1503, 0.7787], ["Si", 0.02, 0.4022, 0.497], ["N", 0.7552, 0.3619, 0.5565], ["Al", 0.6298, 0.7505, 0.6531], ["N", 0.6373, 0.128, 0.6812], ["Al", 0.1348, 0.4126, 0.784], ["N", 0.5083, 0.3478, 0.6529], ["Al", 0.9729, 0.6263, 0.1896], ["N", 0.7464, 0.1993, 0.0493], ["Al", 0.0918, 0.0033, 0.9848], ["N", 0.0176, 0.1222, 0.725], ["Si", 0.6755, 0.874, 0.4756], ["Al", 0.1135, 0.0142, 0.5002], ["N", 0.1876, 0.227, 0.2949], ["Al", 0.7757, 0.6194, 0.0024], ["Al", 0.731, 0.0503, 0.9653], ["Al", 0.1333, 0.7297, 0.0619], ["Al", 0.354, 0.8177, 0.0201], ["N", 0.2394, 0.5085, 0.8896], ["N", 0.3843, 0.8689, 0.5974], ["Al", 0.4795, 0.3507, 0.4784], ["N", 0.1943, 0.0543, 0.8683], ["N", 0.9226, 0.5033, 0.2711], ["Si", 0.421, 0.3353, 0.1309], ["Al", 0.2008, 0.5775, 0.433], ["N", 0.1261, 0.1763, 0.5039], ["N", 0.5473, 0.4955, 0.4369], ["N", 0.1426, 0.8929, 0.3425], ["N", 0.7809, 0.9022, 0.357], ["N", 0.1244, 0.713, 0.5126], ["Si", 0.5287, 0.6505, 0.8899], ["N", 0.0034, 0.34, 0.6336], ["Si", 0.1961, 0.6329, 0.8053], ["Al", 0.5631, 0.7284, 0.1181], ["Si", 0.5594, 0.1437, 0.8044], ["Si", 0.8367, 0.6455, 0.7466], ["N", 0.3703, 0.2007, 0.1347], ["Si", 0.8831, 0.0068, 0.3981], ["Si", 0.3251, 0.0502, 0.8375], ["Si", 0.2314, 0.1904, 0.1542], ["Al", 0.5099, 0.9362, 0.2289], ["N", 0.4048, 0.8947, 0.3396], ["N", 0.7128, 0.6179, 0.6676], ["N", 0.5628, 0.763, 0.4895], ["N", 0.6286, 0.0716, 0.2432], ["N", 0.9767, 0.9373, 0.4837], ["N", 0.3446, 0.2847, 0.4984], ["Si", 0.3666, 0.5271, 0.951], ["Al", 0.3484, 0.2599, 0.6631], ["Si", 0.9187, 0.1379, 0.8352], ["N", 0.271, 0.759, 0.1399], ["N", 0.5791, 0.9831, 0.4592], ["N", 0.1647, 0.0502, 0.1302], ["N", 0.8791, 0.5056, 0.7707], ["Si", 0.7964, 0.2753, 0.4289], ["N", 0.9548, 0.719, 0.3406], ["Si", 0.7182, 0.9484, 0.2174], ["N", 0.6346, 0.6697, 0.9842], ["Si", 0.9946, 0.7749, 0.8337], ["Al", 0.6904, 0.5294, 0.5202], ["Si", 0.7384, 0.3083, 0.9429], ["N", 0.1018, 0.5849, 0.1225], ["Si", 0.3967, 0.8109, 0.7386], ["Si", 0.0807, 0.9626, 0.2144], ["N", 0.9616, 0.2726, 0.1622], ["Al", 0.59, 0.4825, 0.2736], ["N", 0.0337, 0.394, 0.9296], ["N", 0.2893, 0.7146, 0.7273], ["N", 0.9524, 0.723, 0.6915], ["N", 0.5861, 0.2377, 0.4402], ["N", 0.4068, 0.6726, 0.9686], ["N", 0.7841, 0.12, 0.4382], ["N", 0.4825, 0.5041, 0.8587], ["N", 0.8483, 0.2828, 0.8318], ["Si", 0.8894, 0.3642, 0.2558], ["N", 0.7532, 0.6132, 0.393], ["Al", 0.7326, 0.009, 0.7052], ["Al", 0.6338, 0.2579, 0.5958], ["Al", 0.7726, 0.7369, 0.2827], ["Si", 0.4665, 0.8885, 0.4767], ["N", 0.8164, 0.0381, 0.8339], ["N", 0.3765, 0.9108, 0.865], ["N", 0.349, 0.4661, 0.0929], ["N", 0.9572, 0.5393, 0.5172], ["N", 0.5297, 0.7653, 0.7839], ["Al", 0.3552, 0.6129, 0.1902], ["Si", 0.0402, 0.2728, 0.0282], ["N", 0.2076, 0.2856, 0.7173], ["Al", 0.8876, 0.1256, 0.1158], ["N", 0.5528, 0.3561, 0.1729], ["N", 0.0209, 0.9209, 0.8519], ["Al", 0.0378, 0.2053, 0.3076], ["N", 0.1655, 0.9489, 0.6357], ["N", 0.8387, 0.6969, 0.135], ["N", 0.5947, 0.0365, 0.9006], ["Al", 0.524, 0.9033, 0.9209], ["Si", 0.6345, 0.1059, 0.4007], ["N", 0.9396, 0.3072, 0.3987], ["Al", 0.4817, 0.6441, 0.3939], ["N", 0.3184, 0.6468, 0.3585], ["N", 0.5095, 0.6196, 0.2285], ["Si", 0.54, 0.3898, 0.7903], ["N", 0.1226, 0.5528, 0.7003], ["Si", 0.8933, 0.59, 0.3922], ["Si", 0.2186, 0.2786, 0.434], ["Si", 0.0362, 0.6296, 0.6134], ["Al", 0.1645, 0.4592, 0.0387], ["Si", 0.093, 0.2252, 0.6484], ["Si", 0.9011, 0.426, 0.8916], ["N", 0.1528, 0.4229, 0.4479], ["Al", 0.8843, 0.8287, 0.0495], ["N", 0.8017, 0.9699, 0.0946], ["N", 0.7237, 0.8741, 0.6168], ["Al", 0.8617, 0.3704, 0.679], ["Al", 0.2785, 0.8136, 0.2981], ["N", 0.8632, 0.7249, 0.8958], ["N", 0.0342, 0.8638, 0.0992], ["N", 0.6424, 0.8221, 0.2234], ["Si", 0.1007, 0.0002, 0.7588], ["N", 0.6081, 0.2902, 0.8711], ["N", 0.7913, 0.4486, 0.9883], ["N", 0.1722, 0.2938, 0.062], ["N", 0.9644, 0.0546, 0.2712], ["Si", 0.0388, 0.8108, 0.4209]]}, "run_times": ["r²SCAN and HSE06 on the channel's crystal in our DFT code (8 atoms): 26 s on 16 vCPUs (Intel Xeon).", "melt, quench and vibrations of the glass with PET-MAD, 6 runs (130 atoms): 1,259 to 3,785 s each on 4 vCPUs (AMD EPYC, Intel Xeon).", "r²SCAN relaxation of the glass in our DFT code, 5 runs (130 atoms): 117 to 394 s each on 16 vCPUs (AMD EPYC, Intel Xeon).", "levels of the glass in our DFT code, once with HSE06 and twice with dielectric-dependent PBE0, 5 runs (130 atoms): 137 to 277 s each on 16 vCPUs (AMD EPYC, Intel Xeon).", "r²SCAN relaxation of the glass in our DFT code, with no result: 255 s on 16 vCPUs (Intel Xeon).", "melt and quench of the insulator on the channel with PET-MAD, 10 runs (259 atoms): 1,031 to 1,644 s each on 16 vCPUs (AMD EPYC, Intel Xeon).", "r²SCAN relaxation of the stack in our DFT code, 10 runs (259 atoms): 80 to 393 s each on 16 vCPUs (AMD EPYC)."]}